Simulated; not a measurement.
{"material": "HfO2 with Al on 6.25% of the cation sites and F on 3.12% of the anion sites, stress-free", "series": ["Fluorite oxides with 2 Al on cation sites and 2 F on anion sites, in a cell of 32 formula units, stress-free: the host changes", "HfO2 with n Al on cation sites and n F on anion sites, in a cell of 32 formula units, stress-free: the number n changes", "HfO2 with 2 X on cation sites and 2 F on anion sites, in a cell of 32 formula units, stress-free: the element X changes", "HfO2 with 2 Al on cation sites and 2 X on anion sites, in a cell of 32 formula units, stress-free: the element X changes"], "method": "Plane-wave PAW DFT in our DFT code, with static nuclei, in a neutral periodic cell of 32 formula units, Hf30Al2O62F2. Structures were searched with the learned potential PET-MAD, which also proposed the steps, and relaxed on r²SCAN+rVV10's forces at the k-point (¼, ¼, ¼). Values in r²SCAN, PBEsol and LDA are each relaxed again in that functional, on its own lattice, and HSE06's are single points on the r²SCAN+rVV10 structures. Energies, gaps and charges are taken on four k-points that include Γ, after a search for lower electronic states, which also tries spin in the main method, and in the others if the gap is narrow. A gap is between the last filled and the first empty level there, a defect's included. The smooth cutoff is centred at 570 eV, or 510 eV in HSE06. The cell's edges are free and its angles held. The polar phase's long axis is a, its polar and spacer layers alternate along b, and its polar axis is c. Space groups are those of the pure oxides. The starting state was tested for a plateau by relaxing its atoms further, towards 0.001 eV/Å, and then its cell if they moved, and any fall of over 0.5 meV per formula unit was kept. The reversed states and any minimum on a route weren't tested so. The cations are in one fixed quasi-random arrangement. Coordinations are Hoppe's effective ones, with their weighted bond lengths. The dopants' and vacancies' sites aren't searched again in the reversed state, so it can differ in energy. Uniform reversal is a climbing elastic band on which the rows of anions along c are held in step, as is the ions' net shift along a and b. The atoms are otherwise free. A barrier is its top over the starting state. That top wasn't tested for a second unstable direction, so a lower way may lie beside it. The polarisation is half the charge that a reversal moves along c, by Berry phases. Those phases, and the images' and the reversed state's energies, are at (¼, ¼, ¼). The steepest slope is the field along c at which the band's own path would run downhill throughout. Nothing is relaxed in a field, so it only estimates the intrinsic coercive field. Real films switch by nuclei and moving walls, at lower fields. The free path holds no atoms, and its barrier depends on the cell's size. It was searched with PET-MAD, on which its way between the saddles rests. The other methods have only the saddle that is highest in the main one.", "known_errors": ["The checks against measurements give mean differences, for r²SCAN+rVV10 unless another method is named. Our marks were set beforehand. A value's is in brackets, and changes between compositions or stresses have to be within 50% of their size, with 80% going the right way.", "The polarisation by the tetragonal route, against spontaneous ones inferred from Y-doped HfO2 films: 12% off on 3 values (mark 20%). This met our marks.", "That polarisation, against √3 times the remanent one of (111) HfO2 films with Ce, Y or Zr: 2.1 times as large on 5 values (mark 20%); the changes are 46% off; 2 of 2 go the right way. This missed our marks. A remanent value counts only the part of a film that is polar and switches.", "The steepest slope of a uniform reversal's energy against its polarisation, on the route where it's least, against the coercive fields along c of (111) HfO2 films with Ce, Y or Zr: 7.7 times as large on 5 values (mark 50%). This missed our marks. Films switch by nuclei and moving walls.", "Barriers have no measured values. Other dopants weren't checked, nor the effects of vacancies or strain.", "VASP's r²SCAN+rVV10 differs by 4% on 22 barriers (of 74 meV per formula unit on average).", "In undoped crystals, on 24 barriers (of 106 meV per formula unit on average), the differences from the RPA are 5% for r²SCAN+rVV10, 7% for r²SCAN, 5% for PBEsol, 9% for LDA and 12% for HSE06.", "The free path is searched twice, the second time harder, and the lower sound one is kept. ", "Our DFT code warns that the Berry phases' mesh is coarse, but 2×2×4 k-points changed 15 polarisations by 0.3% at most.", "Another quasi-random arrangement of the dopants changed 48 uniform barriers by 11% on average, and 37 meV per formula unit at most."], "starting_state": {"r²SCAN+rVV10": {"a_b_c_A": [5.238, 4.999, 5.034], "volume_per_cation_site_A3": 32.96, "by_element": {"Al": {"coordination": 5.1, "bond_A": 1.914, "bader_charge_e": 2.6}, "Hf": {"coordination": 6.6, "bond_A": 2.124, "bader_charge_e": 2.73}, "O": {"coordination": 3.3, "bond_A": 2.109, "bader_charge_e": -1.38}, "F": {"bond_A": 2.137, "bader_charge_e": -0.85}}, "mean_anion_shifts_from_fluorite_A": {"tetragonal_along_a": 0.37, "polar_along_c": 0.255, "antipolar_along_c": 0.269}}, "gap_eV": {"r²SCAN+rVV10": 4.96, "HSE06": 6.14}}, "uniform_reversal": {"by the tetragonal structure": {"motion": "The threefold oxygens go back through their fluorite sites, and the same layers end polar.", "barrier_meV_per_formula_unit": {"r²SCAN+rVV10": 71.5, "r²SCAN": 68.2, "PBEsol": 67.8, "LDA": 69.8, "HSE06": 65.8}, "polarisation_uC_per_cm2": {"r²SCAN+rVV10": 47.1, "r²SCAN": 44.6, "PBEsol": 47.9, "LDA": 51.2}, "steepest_slope_as_a_field_there_and_back_MV_per_cm": {"r²SCAN+rVV10": [15.6, 20.1], "r²SCAN": [15.7, 17.7], "PBEsol": [15.4, 16.4], "LDA": [15.9, 17.7]}, "reversed_state's_energy_meV_per_formula_unit": {"r²SCAN+rVV10": 24.2, "r²SCAN": 25.4, "PBEsol": 23.0, "LDA": 22.7}, "r²SCAN+rVV10": {"tetragonal_minimum": "a distorted one, in which only 53% of the Hf and Zr that could have eight bonds keep them", "anions'_mean_travel_against_the_cations_A": 0.517, "effective_charge_of_an_anion_over_that_travel_e": -1.88, "images": {"charge_switched_uC_per_cm2": [0.0, 6.3, 13.5, 21.2, 29.4, 38.5, 46.4, 51.9, 69.3, 80.7, 87.0, 94.3], "energy_meV_per_formula_unit": [0.0, 9.4, 31.9, 48.5, 53.9, 50.2, 46.7, 53.0, 65.5, 71.6, 59.2, 34.7, 24.2], "largest_force_left_eV_per_A": 0.08}}, "top": {"r²SCAN+rVV10": {"a_b_c_A": [5.224, 5.038, 5.044], "volume_per_cation_site_A3": 33.19, "by_element": {"Al": {"coordination": 4.1, "bond_A": 1.854, "bader_charge_e": 2.59}, "Hf": {"coordination": 6.2, "bond_A": 2.113, "bader_charge_e": 2.73}, "O": {"coordination": 3.0, "bond_A": 2.091, "bader_charge_e": -1.38}, "F": {"coordination": 2.8, "bond_A": 2.214, "bader_charge_e": -0.83}}, "mean_anion_shifts_from_fluorite_A": {"tetragonal_along_a": 0.335, "polar_along_c": -0.123, "antipolar_along_c": -0.103}}, "gap_eV": {"r²SCAN+rVV10": 5.13, "HSE06": 6.32}}}, "with the layers changing roles": {"motion": "The spacer layers turn polar as the polar ones turn into spacers. Halfway is the Pbcn structure, or the tetragonal one where the antipolar shift vanishes.", "barrier_meV_per_formula_unit": {"r²SCAN+rVV10": 68.2, "r²SCAN": 46.6, "PBEsol": 68.6, "HSE06": 37.8}, "HSE06_along_the_band": {"about": "The r²SCAN+rVV10 top is image 9, where the start is 0. HSE06 was run on each inner image whose r²SCAN+rVV10 energy over the start is positive and exceeds 80% of HSE06's at that top, and its highest counts as its top. Its own path wasn't relaxed.", "energy_by_image_meV_per_formula_unit": {"2": 19.1, "3": 27.0, "4": 22.8, "5": 2.5, "6": -13.3, "7": -1.4, "8": 18.9, "9": 33.7, "10": 37.8, "11": 31.0, "the band's end": 30.9}}, "polarisation_uC_per_cm2": {"r²SCAN+rVV10": 46.0, "r²SCAN": 43.0, "PBEsol": 46.8, "LDA": 50.4}, "steepest_slope_as_a_field_there_and_back_MV_per_cm": {"r²SCAN+rVV10": [12.9, 9.9], "r²SCAN": [15.5, 15.9], "PBEsol": [12.6, 10.7], "LDA": [18.1, 13.6]}, "reversed_state's_energy_meV_per_formula_unit": {"r²SCAN+rVV10": 31.9, "r²SCAN": 29.9, "PBEsol": 32.3, "LDA": 34.5}, "antipolar_shift_near_halfway_A": {"r²SCAN+rVV10": 0.39, "r²SCAN": 0.39, "PBEsol": 0.39, "LDA": 0.36}, "r²SCAN+rVV10": {"anions'_mean_travel_against_the_cations_A": 0.498, "effective_charge_of_an_anion_over_that_travel_e": -1.9, "images": {"charge_switched_uC_per_cm2": [0.0, 9.6, 19.6, 28.2, 34.7, 42.3, 46.3, 50.9, 56.1, 62.2, 72.1, 82.3, 92.0], "energy_meV_per_formula_unit": [0.0, 37.9, 56.7, 61.8, 53.6, 46.3, 51.9, 63.3, 68.3, 59.3, 41.1, 31.9], "largest_force_left_eV_per_A": 0.03}}, "top": {"r²SCAN+rVV10": {"a_b_c_A": [5.478, 4.971, 5.09], "volume_per_cation_site_A3": 34.65, "by_element": {"Al": {"coordination": 5.2, "bond_A": 1.901, "bader_charge_e": 2.6}, "Hf": {"coordination": 5.8, "bond_A": 2.084, "bader_charge_e": 2.74}, "O": {"coordination": 2.9, "bond_A": 2.069, "bader_charge_e": -1.38}, "F": {"coordination": 2.7, "bond_A": 2.177, "bader_charge_e": -0.84}}, "mean_anion_shifts_from_fluorite_A": {"tetragonal_along_a": 0.481, "polar_along_c": -0.09, "antipolar_along_c": 0.307}}, "gap_eV": {"r²SCAN+rVV10": 5.44, "HSE06": 6.64}}}, "across the cation planes": {"motion": "The threefold oxygens go on through a plane of cations, by the Pbcm structure. That moves charge the opposite way to the other two routes.", "barrier_meV_per_formula_unit": {"r²SCAN+rVV10": 151.7, "r²SCAN": 166.3, "PBEsol": 152.0, "LDA": 147.3, "HSE06": 182.0}, "polarisation_uC_per_cm2": {"r²SCAN+rVV10": 72.0, "r²SCAN": 73.4, "PBEsol": 71.1, "LDA": 70.2}, "steepest_slope_as_a_field_there_and_back_MV_per_cm": {"r²SCAN+rVV10": [15.6, 13.7], "r²SCAN": [16.5, 14.8], "PBEsol": [15.9, 14.0], "LDA": [16.9, 14.2]}, "reversed_state's_energy_meV_per_formula_unit": {"r²SCAN+rVV10": 6.1, "r²SCAN": 6.1, "PBEsol": 5.6, "LDA": 6.0}, "r²SCAN+rVV10": {"anions'_mean_travel_against_the_cations_A": 0.752, "effective_charge_of_an_anion_over_that_travel_e": -1.97, "images": {"charge_switched_uC_per_cm2": [0.0, 7.8, 18.8, 32.9, 51.2, 71.7, 92.5, 111.4, 125.5, 136.1, 144.0], "energy_meV_per_formula_unit": [0.0, 9.1, 42.4, 83.5, 129.4, 151.7, 128.7, 81.9, 43.1, 15.5, 6.1], "largest_force_left_eV_per_A": 0.04}}, "top": {"r²SCAN+rVV10": {"a_b_c_A": [5.232, 4.941, 4.965], "volume_per_cation_site_A3": 32.09, "by_element": {"Al": {"coordination": 5.4, "bond_A": 1.931, "bader_charge_e": 2.6}, "Hf": {"coordination": 6.2, "bond_A": 2.113, "bader_charge_e": 2.72}, "O": {"coordination": 3.1, "bond_A": 2.088, "bader_charge_e": -1.37}, "F": {"coordination": 1.9, "bond_A": 2.081, "bader_charge_e": -0.86}}, "mean_anion_shifts_from_fluorite_A": {"tetragonal_along_a": 0.363, "polar_along_c": 0.62, "antipolar_along_c": 0.619}}, "gap_eV": {"r²SCAN+rVV10": 4.82, "HSE06": 5.85}}}}, "easiest_uniform_route": {"r²SCAN+rVV10": "with the layers changing roles", "r²SCAN": "with the layers changing roles", "PBEsol": "by the tetragonal structure or with the layers changing roles (within 2 meV)", "LDA": "by the tetragonal structure", "HSE06": "with the layers changing roles"}, "lowest_free_path_found": {"search": "PET-MAD relaxed 14 paths, towards 3 reversed states. The one that was kept, by its r²SCAN+rVV10 top, began as the route by the tetragonal structure, taken as a moving front. It has 2 high summits in PET-MAD, of which r²SCAN+rVV10 refined 1.", "barrier_meV_per_formula_unit": {"r²SCAN+rVV10": 63.2, "PBEsol": 60.4, "LDA": 59.6}, "r²SCAN+rVV10": {"barrier_eV_per_cell": 2.02, "barrier_over_the_lowest_uniform_one": 0.93, "rows_of_oxygen_at_the_top": {"under a fifth of the way": 0, "on their way": 7, "over four fifths of the way": 1}}, "top": {"r²SCAN+rVV10": {"a_b_c_A": [5.214, 5.036, 5.04], "volume_per_cation_site_A3": 33.08, "by_element": {"Al": {"coordination": 4.3, "bond_A": 1.856, "bader_charge_e": 2.59}, "Hf": {"coordination": 6.3, "bond_A": 2.118, "bader_charge_e": 2.74}, "O": {"coordination": 3.1, "bond_A": 2.095, "bader_charge_e": -1.38}, "F": {"coordination": 2.5, "bond_A": 2.153, "bader_charge_e": -0.84}}, "mean_anion_shifts_from_fluorite_A": {"tetragonal_along_a": 0.328, "polar_along_c": -0.12, "antipolar_along_c": -0.09}}, "gap_eV": {"r²SCAN+rVV10": 5.02, "HSE06": 6.21}}}, "changes": {"from": "HfO2, stress-free", "the barrier to uniform reversal by the tetragonal structure, in meV per formula unit": {"r²SCAN+rVV10": -14.1, "r²SCAN": -16.4, "PBEsol": -12.0, "LDA": -9.1, "HSE06": -14.4, "methods_agree_on_the_sign": "yes"}, "the barrier to uniform reversal with the layers changing roles, in meV per formula unit": {"r²SCAN": -18.9, "HSE06": -14.2, "methods_agree_on_the_sign": "yes"}, "the barrier to uniform reversal across the cation planes, in meV per formula unit": {"r²SCAN+rVV10": -16.0, "r²SCAN": -15.7, "PBEsol": -18.5, "LDA": -18.9, "HSE06": -18.1, "methods_agree_on_the_sign": "yes"}, "the barrier on the lowest free path found, in meV per formula unit": {"PBEsol": 0.4, "LDA": -0.1, "methods_agree_on_the_sign": "no", "note": "The two paths lead to different reversed states, by different routes, which the methods can rank differently."}, "the polarisation that reverses by the tetragonal structure, in μC/cm²": {"r²SCAN+rVV10": -6.8, "r²SCAN": -7.6, "PBEsol": -6.5, "LDA": -5.7, "methods_agree_on_the_sign": "yes"}, "the polarisation that reverses across the cation planes, in μC/cm²": {"r²SCAN+rVV10": 3.8, "r²SCAN": 4.1, "PBEsol": 3.4, "LDA": 2.8, "methods_agree_on_the_sign": "yes"}}, "r²SCAN+rVV10_structure_at_the_top_with_the_layers_changing_roles": {"cell_A": [[10.956, 0.0, 0.0], [0.0, 9.943, 0.0], [0.0, 0.0, 10.18]], "fractional_positions": {"Al": "0.0260 0.0080 0.0209; 0.1999 0.5126 0.2780", "Hf": "0.0209 0.9973 0.5250; 0.9742 0.2436 0.2626; 0.9845 0.2516 0.7796; 0.0234 0.4972 0.0289; 0.0248 0.4952 0.5207; 0.9807 0.7644 0.2717; 0.9791 0.7578 0.7759; 0.2193 0.9991 0.2673; 0.2324 0.0073 0.7605; 0.2671 0.2551 0.0262; 0.2754 0.2646 0.5184; 0.2241 0.4968 0.7735; 0.2778 0.7422 0.0297; 0.2700 0.7454 0.5117; 0.5208 0.9986 0.0233; 0.5169 0.9927 0.5294; 0.4819 0.2472 0.2765; 0.4770 0.2604 0.7783; 0.5319 0.5040 0.0179; 0.5306 0.4948 0.5248; 0.4735 0.7502 0.2765; 0.4724 0.7515 0.7692; 0.7213 0.9925 0.2787; 0.7258 0.0005 0.7694; 0.7740 0.2456 0.0204; 0.7788 0.2543 0.5240; 0.7284 0.5011 0.2694; 0.7357 0.4945 0.7743; 0.7824 0.7607 0.0212; 0.7762 0.7522 0.5239", "O": "0.1668 0.1099 0.1069; 0.0738 0.1086 0.3633; 0.1773 0.1105 0.6054; 0.0748 0.0942 0.8650; 0.0924 0.3772 0.1761; 0.1786 0.3983 0.4186; 0.0980 0.3688 0.6639; 0.1513 0.3679 0.9150; 0.1810 0.5998 0.1171; 0.0718 0.6078 0.3557; 0.1751 0.6084 0.6144; 0.0791 0.6118 0.8676; 0.0814 0.8857 0.1498; 0.1493 0.8667 0.4061; 0.0947 0.8782 0.6693; 0.4202 0.1517 0.1075; 0.3200 0.1475 0.3532; 0.4224 0.1412 0.6191; 0.3201 0.1517 0.8623; 0.4266 0.3603 0.4290; 0.3469 0.3820 0.6721; 0.4061 0.3798 0.9313; 0.4292 0.6465 0.1053; 0.3161 0.6345 0.3497; 0.4272 0.6443 0.6021; 0.3266 0.6416 0.8597; 0.3354 0.8754 0.1679; 0.4034 0.8744 0.4171; 0.3412 0.8749 0.6619; 0.4097 0.8772 0.9167; 0.6692 0.1116 0.1173; 0.5698 0.1013 0.3652; 0.6762 0.1030 0.6033; 0.5737 0.1096 0.8604; 0.5809 0.3826 0.1705; 0.6694 0.3755 0.4157; 0.5999 0.3676 0.6676; 0.6589 0.3726 0.9170; 0.6810 0.6103 0.1047; 0.5747 0.6037 0.3584; 0.6821 0.6021 0.6098; 0.5788 0.6079 0.8516; 0.5820 0.8767 0.1697; 0.6525 0.8663 0.4194; 0.5920 0.8719 0.6703; 0.6658 0.8829 0.9224; 0.9261 0.1337 0.0965; 0.8223 0.1422 0.3575; 0.9290 0.1448 0.6129; 0.8235 0.1498 0.8510; 0.8382 0.3703 0.1667; 0.9210 0.3657 0.4170; 0.8520 0.3812 0.6653; 0.9074 0.3807 0.9173; 0.9286 0.6445 0.1124; 0.8270 0.6432 0.3611; 0.9317 0.6484 0.6078; 0.8286 0.6496 0.8559; 0.8315 0.8694 0.1786; 0.9044 0.8815 0.4188; 0.8441 0.8786 0.6710; 0.9286 0.8803 0.9312", "F": "0.1719 0.8670 0.9078; 0.3245 0.3848 0.1887"}}, "run_times": ["tighter r²SCAN+rVV10 relaxations of the phases in our DFT code, 15 runs (96 atoms): 49 to 691 s each on 8 vCPUs (AMD EPYC, Intel Xeon).", "one route's r²SCAN+rVV10 relaxations and elastic bands in our DFT code, with starts and steps from PET-MAD, 4 runs (96 atoms): 910 to 1,999 s each on 8 vCPUs (AMD EPYC, Intel Xeon).", "a search for paths with PET-MAD, and its r²SCAN+rVV10 saddles in our DFT code, 2 runs (96 atoms): 1,757 to 2,386 s each on 16 vCPUs (Intel Xeon).", "r²SCAN+rVV10 single points in our DFT code, with a search for lower electronic states and Bader charges (96 atoms): 2,340 s on 8 vCPUs (Intel Xeon).", "the phases, bands and saddle relaxed again in r²SCAN, in our DFT code, with steps from PET-MAD (96 atoms): 2,362 s on 8 vCPUs (Intel Xeon).", "tighter r²SCAN relaxations of the phases in our DFT code (96 atoms): 575 s on 8 vCPUs (Intel Xeon).", "r²SCAN single points in our DFT code, with a search for lower electronic states (96 atoms): 1,106 s on 8 vCPUs (Intel Xeon).", "the phases, bands and saddle relaxed again in PBEsol, in our DFT code, with steps from PET-MAD (96 atoms): 1,407 s on 8 vCPUs (Intel Xeon).", "tighter PBEsol relaxations of the phases in our DFT code (96 atoms): 286 s on 8 vCPUs (Intel Xeon).", "PBEsol single points in our DFT code, with a search for lower electronic states (96 atoms): 254 s on 8 vCPUs (Intel Xeon).", "the phases, bands and saddle relaxed again in LDA, in our DFT code, with steps from PET-MAD (96 atoms): 1,917 s on 8 vCPUs (Intel Xeon).", "tighter LDA relaxations of the phases in our DFT code (96 atoms): 479 s on 8 vCPUs (Intel Xeon).", "LDA single points in our DFT code, with a search for lower electronic states (96 atoms): 385 s on 8 vCPUs (Intel Xeon).", "HSE06 single points in our DFT code, with a search for lower electronic states (96 atoms): 5,893 s on 16 vCPUs (Intel Xeon).", "r²SCAN+rVV10 single points in our DFT code, with a search for lower electronic states and Berry phases (96 atoms): 1,706 s on 16 vCPUs (Intel Xeon).", "r²SCAN single points in our DFT code, with a search for lower electronic states and Berry phases (96 atoms): 5,141 s on 8 vCPUs (Intel Xeon).", "PBEsol single points in our DFT code, with a search for lower electronic states and Berry phases (96 atoms): 706 s on 8 vCPUs (Intel Xeon).", "LDA single points in our DFT code, with a search for lower electronic states and Berry phases (96 atoms): 758 s on 8 vCPUs (Intel Xeon).", "r²SCAN+rVV10 single points in our DFT code, with a search for lower electronic states, 2 runs (96 atoms): 151 to 182 s each on 16 vCPUs (AMD EPYC, Intel Xeon 6975P-C).", "HSE06 single points in our DFT code, with a search for lower electronic states, 2 runs (96 atoms): 19 to 100 s each on one H100."]}